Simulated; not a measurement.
{"property": "core-level binding energies and their shifts (XPS)", "surface": "amorphous Ta₂O₅ with 4.7 OH per nm²", "species": "aniline (aniline), adsorbed whole. Its N is bonded to 1 Ta of the surface. Within the slab 1 Ta–O bond formed.", "structure_from": "r²SCAN+rVV10 in our DFT code relaxed it, after a search with a learned potential. It's the lowest structure found in which the adsorbate stays whole, and its reactions, which may lead lower, weren't searched for. In that functional it lies at -1.49 eV from the clean slab and the free adsorbate.", "series": ["Core levels after adsorption of aniline on hydroxylated amorphous oxides, changing the oxide"], "slab": "The slab was cut from a glass that the learned potential PET-MAD-S 1.6 quenched from the melt, and that r²SCAN+rVV10 relaxed to zero stress. Its lower part is held, and carries three split water molecules. That potential placed the water, and annealed the slab, and r²SCAN+rVV10 then chose among several forms. Here its cell has 66 O, 24 Ta, 19 H, N and 6 C in all, on 1.27 nm², which makes 0.79 of the added species per nm². This is one patch of 1.3 nm² of one glass, whose sites differ from each other and from other patches'. The clean face is metastable, as a rearranged form of a slab of 102 atoms lies about 1.0 eV lower in r²SCAN+rVV10.", "definition": "A binding energy is the energy that takes one electron out of that atom's core shell, with the other electrons relaxed and the nuclei held, as in the main line of an X-ray photoelectron spectrum (XPS). It counts from the clean face's vacuum level, with the substrate's own lines held where they are on the clean face, as spectra are aligned in practice. A measured spectrum counts from the sample's Fermi level, and so lies several eV lower, so it's the distances between the lines here, the substrate's included, that compare with one. A shift is this line less the other, so that a positive one is a higher binding energy. Its initial-state part is the change in the depth of the shell's Kohn–Sham level without a hole, and its final-state part is the rest, which is negative where the hole is better screened. Satellites, multiplets and vibrations are left out.", "method": "Plane-wave PAW DFT in VASP 6.6.1, in r²SCAN, HSE06 and PBEsol, all on that one structure, with a cutoff of 450 eV, real-space projectors, Gaussian smearing of 0.05 eV, the Γ point, and the Coulomb kernel cut off across the vacuum. The PAW files are O, Ta_pv, H, N_GW and C. Each energy is the difference of two self-consistent total energies, with and without the hole (ΔSCF). The hole is spherical and has no spin, and the rest of the core is frozen. The runs have no spin. The electron leaves the slab. Our own classical correction turns the thin slab, with a hole in every cell, into a thick solid with one hole. It treats the hole as a charge in a layered dielectric (after Komsa and Pasquarello, Phys. Rev. Lett. 110, 095505, 2013), whose permittivity is the slab's own answer to a field in r²SCAN. With a hole the bands' fillings are held, with few or no empty bands, so VASP's warnings of too few bands and of their order are expected. The energy is minimised until a step gains under 3 meV, or for at most 16 steps (twice, if those still gain over 30), in PBEsol from the ground state's orbitals, and then in each other functional from the last one's. That aims at the state which grows out of the ground state, though where the hole pulls an empty level down, electrons can drift into it. Charges are Bader's, from critic2, and count the hole's own. They're only a rough guide to a shift, since a hole makes its atom's basin swell, and the border between two atoms of one element moves easily. So a species' gain of Bader electrons overstates what the hole draws from the slab, most of all where its atom is bonded to the surface. A bond here is a distance within about 0.4 Å of the sum of two covalent radii.", "scale": "The calculation gives only differences, so each functional is made to match one measured line of each element, which no shift depends on: N 1s at 405.52 eV in NH3 gas (as given by Jana and Herbert, 2023); C 1s at 290.84 eV in CH4 gas (as given by Wang and Chong, 2025); Ta 4f7/2 at 21.6 eV from the Fermi level in tantalum (as given by the X-Ray Data Booklet), with HSE06 made to match r²SCAN on TaCl5 gas instead; O 1s at 539.9 eV in H2O gas (as given by Ozaki et al., 2016). ", "known_errors": "Our lab check was on OH, water and small molecules on oxides, half of them on TiO₂. r²SCAN missed 14 measured shifts between two lines of one element in one sample by 0.30 eV on average, or 11% of their mean size (HSE06 by 0.31 eV and PBEsol by 0.29 eV), and by 1.1 at most, and had the right sign in 14 of the 14 of 0.2 eV or more. It missed 4 distances between lines of unlike elements by 0.34 eV on average, or 0.16% (HSE06 by 0.26 eV and PBEsol by 0.53 eV), and by 0.5 at most. That met our own marks. It had no case like this one, with such a species on this sort of substrate, so these values' errors may be larger. A transition metal's own line in a compound is less sure: r²SCAN missed 6 measured shifts of Ti, Cr, Fe and Co between gases by 0.45 eV on average, or 18% (HSE06 by 0.30 eV). The scale of Ta is set in a metallic crystal, and carries over to other materials less well. On such scales r²SCAN's binding energies of gases were off from measurements by -0.1 to +0.1 eV for Sn, -1.2 to -0.3 eV for Ti, -1.1 to -0.3 eV for Cr, +0.3 to +0.4 eV for Fe and +0.2 to +0.9 eV for Co (at most 0.3%), and no other element was tested. A distance between such a line and another element's has that error too, and shifts between like compounds should be surer. On the molecules by which we chose the PAW files, r²SCAN's shifts differed on average from those of all-electron PySCF, whose whole core relaxes, by 0.04 eV for N (1%; 8 molecules; 0.02 eV in the final-state part alone), 0.05 eV for C (1%; 10 molecules; 0.03 eV in the final-state part alone), 0.19 eV for Ta (6%; 3 molecules; 0.07 eV in the final-state part alone) and 0.03 eV for O (2%; 8 molecules; 0.05 eV in the final-state part alone). In tests on a few insulators and semiconductors, a line moved by 0.03 eV on average and 0.16 at most with the holes twice as far apart, at the same coverage (21 holes, in PBEsol); by 0.03 eV on average and 0.10 at most with a thicker slab (9 holes, in PBEsol); by 0.01 eV on average and 0.08 at most with a finer k-mesh (15 holes, in PBEsol); by 0.03 eV on average and 0.13 at most with a cutoff of 600 eV and exact projectors (9 holes, in r²SCAN). Between our thin slabs of one compound, the distance of the substrate's own lines from each other varies by up to about 0.4 eV (0.7 in SrTiO₃). No shift of a surface species from a free molecule was checked against measurements, and such a one also has the error of the face's vacuum level. The lines are for this coverage, and include the field of the species in the other cells. In three PBEsol tests outside metals, a quarter of the coverage moved a line by 0.14 to 0.37 eV, or 14 to 27% of the species' change to the vacuum level. A line also depends on its structure: bonds 0.02 Å shorter moved one molecule's Hf 4f by 0.22 eV.", "substrate": {"about": "Its own lines are of a hole on one atom near the clean slab's middle, which is only 6 Å under its outermost atoms, moved by their initial-state shifts to the mean of that element's atoms there.", "binding_energy_eV": {"Ta 4f7/2": {"r²SCAN": 31.09, "HSE06": 31.19, "PBEsol": 30.48}, "O 1s": {"r²SCAN": 535.23, "HSE06": 535.32, "PBEsol": 535.34}}, "standard_deviation_of_those_atoms'_levels_in_r²SCAN_eV": {"Ta": 0.24, "O": 0.39}, "electronic_permittivity_in_the_slab's_middle_in_r²SCAN": 4.7, "change_of_the_vacuum_level_from_the_clean_face's_in_r²SCAN_eV": -0.01}, "lines": [{"line": "N 1s", "atom": "N1", "which_is": "N in aniline, bonded to 2 H and C, and to Ta of the surface", "atoms_like_it_with_itself": 1, "bond_lengths_ang": {"H": [1.02, 1.02], "C": [1.43], "surface Ta": [2.4]}, "height_over_the_clean_face's_outermost_heavy_atom_ang": -1.7, "binding_energy_eV": {"r²SCAN": 404.7, "HSE06": 404.77, "PBEsol": 404.67}, "shifts": [{"from": "free aniline's N bonded to 2 H and C", "eV": {"r²SCAN": -0.59, "HSE06": -0.5, "PBEsol": -0.64}, "initial-state_part_in_r²SCAN_eV": 0.86, "final-state_part_in_r²SCAN_eV": -1.45}], "in_r²SCAN": {"bader_charge_without_and_with_the_hole_e": [-1.29, -1.29], "species'_gain_of_bader_electrons_with_the_hole": 0.17, "correction_for_the_hole's_images_already_included_eV": 2.5}}, {"line": "C 1s", "atom": "C2", "which_is": "C in aniline, bonded to 2 C and N", "atoms_like_it_with_itself": 1, "bond_lengths_ang": {"C": [1.39, 1.39], "N": [1.43]}, "height_over_the_clean_face's_outermost_heavy_atom_ang": -0.9, "binding_energy_eV": {"r²SCAN": 290.49, "HSE06": 290.58, "PBEsol": 290.51}, "shifts": [{"from": "free aniline's C bonded to N and 2 C", "eV": {"r²SCAN": -0.84, "HSE06": -0.83, "PBEsol": -0.89}, "initial-state_part_in_r²SCAN_eV": 0.33, "final-state_part_in_r²SCAN_eV": -1.17}], "in_r²SCAN": {"bader_charge_without_and_with_the_hole_e": [0.21, -0.87], "species'_gain_of_bader_electrons_with_the_hole": 0.11, "correction_for_the_hole's_images_already_included_eV": 2.66}}, {"line": "C 1s", "atom": "C3", "which_is": "C in aniline, bonded to H and 2 C", "atoms_like_it_with_itself": 5, "bond_lengths_ang": {"H": [1.09], "C": [1.39, 1.39]}, "height_over_the_clean_face's_outermost_heavy_atom_ang": -0.7, "binding_energy_eV": {"r²SCAN": 289.24, "HSE06": 289.32, "PBEsol": 289.27}, "shifts": [{"from": "free aniline's C bonded to H and 2 C (the one at 289.86 eV in r²SCAN, 1.39 and 1.40 Å from its heavy neighbours)", "eV": {"r²SCAN": -0.62, "HSE06": -0.59, "PBEsol": -0.69}, "initial-state_part_in_r²SCAN_eV": 0.41, "final-state_part_in_r²SCAN_eV": -1.03}], "in_r²SCAN": {"bader_charge_without_and_with_the_hole_e": [0.09, -1.25], "species'_gain_of_bader_electrons_with_the_hole": 0.1, "range_of_the_like_atoms'_initial-state_shifts_from_this_one_eV": [-0.06, 0.13], "correction_for_the_hole's_images_already_included_eV": 2.66}}, {"line": "Ta 4f7/2", "atom": "Ta4", "which_is": "surface Ta bonded to 5 O, and to N of the species", "atoms_like_it_with_itself": 1, "bond_lengths_ang": {"O": [1.88, 1.95, 1.95, 1.98, 1.98], "species N": [2.4]}, "height_over_the_clean_face's_outermost_heavy_atom_ang": -3.8, "binding_energy_eV": {"r²SCAN": 30.79, "HSE06": 30.86, "PBEsol": 30.2}, "shifts": [{"from": "the substrate's own line", "eV": {"r²SCAN": -0.29, "HSE06": -0.33, "PBEsol": -0.28}, "initial-state_part_in_r²SCAN_eV": -0.24, "final-state_part_in_r²SCAN_eV": -0.05}], "in_r²SCAN": {"bader_charge_without_and_with_the_hole_e": [2.92, 2.79], "correction_for_the_hole's_images_already_included_eV": 2.24}}, {"line": "O 1s", "atom": "O5", "which_is": "surface O bonded to H and 3 Ta", "atoms_like_it_with_itself": 1, "bond_lengths_ang": {"H": [0.97], "Ta": [2.26, 2.27, 2.4]}, "height_over_the_clean_face's_outermost_heavy_atom_ang": -2.6, "binding_energy_eV": {"r²SCAN": 536.7, "HSE06": 536.77, "PBEsol": 536.68}, "shifts": [{"from": "the substrate's own line", "eV": {"r²SCAN": 1.47, "HSE06": 1.46, "PBEsol": 1.33}, "initial-state_part_in_r²SCAN_eV": 0.58, "final-state_part_in_r²SCAN_eV": 0.89}], "in_r²SCAN": {"bader_charge_without_and_with_the_hole_e": [-1.31, -0.85], "correction_for_the_hole's_images_already_included_eV": 2.32}}, {"line": "Ta 4f7/2", "atom": "Ta6", "which_is": "surface Ta bonded to 6 O", "atoms_like_it_with_itself": 1, "bond_lengths_ang": {"O": [1.85, 1.89, 1.93, 1.95, 2.1, 2.4]}, "height_over_the_clean_face's_outermost_heavy_atom_ang": -3.8, "binding_energy_eV": {"r²SCAN": 31.0, "HSE06": 31.09, "PBEsol": 30.4}, "shifts": [{"from": "the substrate's own line", "eV": {"r²SCAN": -0.08, "HSE06": -0.1, "PBEsol": -0.08}, "initial-state_part_in_r²SCAN_eV": -0.14, "final-state_part_in_r²SCAN_eV": 0.06}], "in_r²SCAN": {"bader_charge_without_and_with_the_hole_e": [2.92, 2.81], "correction_for_the_hole's_images_already_included_eV": 2.24}}], "agreement_of_the_functionals": {"shifts_whose_sign_they_agree_on": 5, "shifts_whose_sign_they_disagree_on": 0, "other_shifts_within_0.1_eV_of_zero_in_one_or_more": 1, "their_mean_span": "0.08 eV, or 13% of the shifts' mean size"}, "clean_face's_top_atoms'_binding_energies_in_r²SCAN_eV": ["O bonded to H and Ta, 1.2 Å deep: 535.55", "O bonded to H and Ta, 0.3 Å deep: 537.35", "Ta bonded to 5 O, 3.6 Å deep: 30.95", "O bonded to H and 2 Ta, 1.8 Å deep: 536.95", "O bonded to 2 Ta, 3.0 Å deep: 535.31", "Ta bonded to 6 O, 2.8 Å deep: 30.89", "O bonded to 3 Ta, 2.8 Å deep: 535.59"], "structure": {"about": "In Å, with z along the outward normal. The atoms with lines are numbered, and the rest of the species and the slab's nearest atoms follow.", "cell_ang": [[11.128, 0.0, 0.0], [-0.443, 11.412, 0.0], [0.0, 0.0, 24.0]], "atoms": ["N1 0.00 0.00 0.00", "C2 -1.13 -0.47 0.74", "C3 -2.24 0.35 0.93", "Ta4 0.75 -0.85 -2.11", "O5 3.88 -3.06 -0.93", "Ta6 5.90 -2.54 -2.12", "C -3.29 -0.09 1.72", "C -3.25 -1.36 2.30", "C -2.16 -2.19 2.06", "C -1.10 -1.75 1.28", "H 0.85 -0.14 0.54", "H -0.08 1.00 -0.18", "H -2.25 1.34 0.49", "H -4.14 0.56 1.90", "H -4.07 -1.69 2.94", "H -2.13 -3.18 2.50", "H -0.24 -2.39 1.11", "H 4.23 -3.57 -0.19", "O 7.48 -1.72 -2.62", "O 1.46 -1.58 -3.70", "O 4.74 -1.05 -2.16", "O 5.41 -3.31 -3.81", "O -1.09 -0.41 -2.57", "O 6.46 -4.22 -1.29", "O 0.85 1.02 -2.64", "O 2.39 -0.41 -1.08", "O 0.83 -2.61 -1.21", "O 5.97 -1.75 -0.17", "Ta 4.02 -0.88 -0.35", "Ta 1.91 -4.15 -1.22", "H 6.49 -2.05 0.58", "H 2.85 -2.46 1.34", "O 2.54 -3.84 -3.01", "O -0.35 3.57 -0.56", "O 3.36 -5.65 -0.96", "O 3.36 -1.63 1.28", "O 6.06 3.03 1.31", "O 1.98 -4.07 0.77", "O 4.72 0.79 0.26", "H 0.30 3.97 0.03", "O 6.67 1.82 -1.55"]}, "run_times": ["the ground state of a slab in VASP, in PBEsol and then r²SCAN and then HSE06, with its answer to a field (116 atoms): 2,226 s on 16 vCPUs (AMD EPYC).", "a core hole of a slab in VASP, in PBEsol and then r²SCAN and then HSE06, 6 runs (116 atoms): 784 to 1,486 s each on 16 vCPUs (AMD EPYC, Intel Xeon)."]}